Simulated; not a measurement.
{"formula": "BaSrVF6", "space_group": "P-31c", "property": "relaxed structure and formation energy", "method": {"name": "r²SCAN+U (U = 1 eV on V)", "program": "dft", "known_error": "On oxides and halides with a U in our tests, it missed measured formation enthalpies by 0.03 eV per atom and volumes by 1% on average. Its competing phases and elements may have used any of our builds. Put on one zero, their energies agreed within 0.13 meV per atom in nine of ten, but about one magnetic run in fifty ended in another state."}, "notes": ["A learned potential took the relaxation's first steps, and DFT finished it. No distortion of lower symmetry was looked for, except any that an order of spins or orbitals brings, so the crystal may be unstable against one.", "The hull is built from a list of measured and predicted phases of these elements, in the same method. Most of those were relaxed by a learned potential and then loosely by DFT, which in a few left the potential's cell as it was.", "The energies of the metals with a U, and of O₂, F₂ and Cl₂, each have a shift that is fitted to measured formation enthalpies.", "In our tests on fluorides of Cr and Co, the method favoured the metal's higher valence by about 0.2 eV per metal atom, which bears on the energy above the hull.", "The formation energy is relative to bcc Ba, fcc Sr (ferromagnetic in r²SCAN, unlike the real metal; the moments lower that metal by about 8 meV per Sr atom), V's fitted energy and F₂'s fitted energy.", "Our list of phases has no other structure of this formula, so none was compared.", "In our tests on five chlorides and bromides, the gap in r²SCAN with a U was up to 1.5 eV too narrow. We have tested no fluoride, whose gap may be several eV too narrow.", "r²SCAN+U can choose the wrong magnetic order, or give one to a crystal that really has none."], "caution": "Some of these results are doubtful; see the notes after them.", "structure": {"cell": {"a": 5.943, "c": 10.785}, "sites": [["Ba", "2b", 0, 0, 0], ["Sr", "2c", "1/3", "2/3", 0.25], ["V", "2d", "2/3", "1/3", 0.25], ["F", "12i", 0.0394, 0.3748, 0.6416]], "relaxed_in": "r²SCAN+U (U = 1 eV on V)", "before_relaxation": {"source": "a calculated one from the Alexandria database", "space_group": "P-31c", "cell": {"a": 6.034, "c": 10.9}, "sites": [["Ba", "2b", 0, 0, 0], ["Sr", "2c", "1/3", "2/3", 0.25], ["V", "2d", "2/3", "1/3", 0.25], ["F", "12i", 0.0363, 0.3732, 0.6415]]}}, "values": {"formation_energy_eV_per_atom": -3.721, "energy_above_hull_meV_per_atom": 101, "band_gap_eV": 2.08, "gap_is_direct": true, "least_direct_gap_eV": 2.08, "density_g_per_cm3": 3.92, "volume_Å3_per_atom": 18.33, "magnetic_order": "ferromagnetic", "kind_of_order_is_decided_in_this_method": false, "net_moment_μB_per_formula_unit": 3.0, "dimensions_of_bonding": 3, "is_polar": false, "nearest_neighbours_Å": {"V–F": 2.1, "Sr–F": 2.41, "Ba–F": 2.61}, "neighbours": {"Ba": "6 F at 2.61 Å [BaF₆ octahedron]", "Sr": "6 F at 2.41 Å [SrF₆ octahedron, angles 74 to 98°]", "V": "6 F at 2.10 Å [VF₆ octahedron]", "F": "1 V at 2.10 Å, 1 Sr at 2.41 Å and 1 Ba at 2.61 Å"}, "shortest_distances_of_other_pairs_Å": {"Sr–V": 3.43}, "lowest_mixture_of_other_formulas": [{"formula": "BaVF4", "space_group": "Cmc2_1", "share_of_atoms": 0.667, "formation_energy_eV_per_atom": -3.607, "structure_is_by_analogy": true}, {"formula": "SrF2", "space_group": "Fm-3m", "share_of_atoms": 0.333, "formation_energy_eV_per_atom": -4.254, "structure_is_from": "the Materials Project"}], "energy_above_that_mixture_meV_per_atom": 101}, "notes_on_the_results": {"notes": ["The lowest orders that were compared lie within 1 meV per magnetic atom of each other, so in this method the crystal would order only below about 10 K, if at all, unless other pairs of spins couple more strongly.", "Through its 6 F, Ba shares corners with 6 Sr and 6 V. Through its 6 F, Sr shares edges with 3 V, and corners with 6 Ba. Through its 6 F, V shares edges with 3 Sr, and corners with 6 Ba.", "The magnetic order is undecided, since the lowest states are too close to rank with confidence.", "The gap depends on the order: in r²SCAN+U and on the same k-points, another state, with opposed spins and no net moment, has a gap that is 0.09 eV wider.", "Occupations of the d shells' natural orbitals, out of 1 for each spin, with U = 1 eV on V: V, majority 1.00 × 2, 0.99, 0.11 × 2 and minority 0.10 × 2, 0.04 × 2, 0.03.", "The band gap is direct, at Γ. Both edges of the gap belong to the majority spin. The valence bands are as high at M, to within 0.01 eV."]}, "run_times": {"relaxation_and_ground_state": ["The learned potential PET-OMat, first guess at the structure, which DFT may not use (18 atoms): 8 s on 4 vCPUs (Intel Xeon).", "r²SCAN+U single point, 5 runs (18 atoms): from 13 s (48 k-points, light settings) to 27 s (48 k-points, spin-polarised, light settings) on 4 vCPUs (AMD EPYC), summing to 1.7 min.", "r²SCAN+U single point, 6 runs (spin-polarised): from 11 s to 29 s (both of those: 36 atoms, 32 k-points, light settings) on 16 vCPUs (AMD EPYC), summing to 99 s.", "r²SCAN+U relaxation (18 atoms, 48 k-points, spin-polarised, 5 steps): 16 s on 16 vCPUs (AMD EPYC).", "r²SCAN+U single point with band energies, 2 runs (18 atoms, 150 k-points, spin-polarised): 19 s (bands at 21 k-points) and 20 s (bands at 39 k-points) on 16 vCPUs (AMD EPYC).", "Together these used 48 vCPU-minutes."]}}